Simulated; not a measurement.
{"series": "insertion in a surface bond, as the reaction changes (crystal: GaN; face: (0001); cover of the other sites: H; at a surface Ga atom, with one top atom in four uncovered)", "what_changes": "the reaction", "about": "These values are gathered from the members' own records, and the series may have further members that aren't given here. A pair of members is compared in the methods that have both. The methods disagree on it if two put it in opposite orders, each by more than any stated margin, and it's otherwise too close to tell if one is within that margin. Signs are counted likewise. A percentage is null where the mean size is within the margin. Agreement between methods doesn't show that they're right.", "quantities": [{"quantity": "the barrier from the lowest earlier minimum on the surface to the saddle, in eV", "methods_and_checks": ["Plane-wave PAW DFT on slabs in the DFT code, with no zero-point terms. A learned potential proposed the structures, r²SCAN+rVV10 converged them, and any other method is a single point on those. This sort of step hasn't been checked against measurements. Where 17 of our saddles' energies from the gas were set against experiments, mostly for small molecules on silicon and metals, r²SCAN+rVV10 was off by 0.38 eV on average (70% of their mean size), and too low in 16. On the same structures the error was 0.30 eV (55%) in rev-vdW-DF2, 0.28 eV (51%) in RPBE. RPBE has no dispersion term, so can put a state that dispersion binds, as it does a large adsorbed molecule, far too high. The methods' agreement is therefore also counted without it."], "members": [{"member": "AlCH₃(g) + H* → AlH(CH₃)*", "note": "Its own record lists a doubt.", "r²SCAN+rVV10": 1.6, "HSE06-D3(BJ)": 1.63, "rev-vdW-DF2": 1.43, "RPBE": 1.36, "ωB97M-V": 1.8}, {"member": "GaCH₃(g) + H* → GaH(CH₃)*", "note": "Its own record lists a doubt.", "r²SCAN+rVV10": 1.51, "HSE06-D3(BJ)": 1.55, "rev-vdW-DF2": 1.39, "RPBE": 1.36, "ωB97M-V": 1.69}, {"member": "GaCl(g) + H* → GaHCl*", "r²SCAN+rVV10": 1.88, "HSE06-D3(BJ)": 2.0, "rev-vdW-DF2": 1.94, "RPBE": 1.69, "ωB97M-V": 2.16}, {"member": "GaH(g) + H* → GaH₂*", "note": "Its value was withheld."}, {"member": "InCH₃(g) + H* → InH(CH₃)*", "note": "Its own record lists a doubt.", "r²SCAN+rVV10": 1.71, "HSE06-D3(BJ)": 1.75, "rev-vdW-DF2": 1.56, "RPBE": 1.55, "ωB97M-V": 1.9}, {"member": "SiH₂(g) + H* → SiH₃*", "note": "Its own record lists a doubt.", "r²SCAN+rVV10": 0.43, "HSE06-D3(BJ)": 0.46, "rev-vdW-DF2": 0.48, "RPBE": 0.49, "ωB97M-V": 0.46}], "agreement": {"margin": 0.03, "all methods but RPBE": {"on_each_member's_sign": {"agree": 5, "disagree": 0}, "on_each_pair's_order": {"agree": 10, "disagree": 0}}, "all methods": {"on_each_member's_sign": {"agree": 5, "disagree": 0}, "on_each_pair's_order": {"agree": 9, "disagree": 0, "too_close_to_tell": 1}}, "HSE06-D3(BJ) against r²SCAN+rVV10": {"on_each_member's_sign": {"agree": 5, "disagree": 0}, "on_each_pair's_order": {"agree": 10, "disagree": 0}, "mean_difference": 0.052, "mean_absolute_difference_as_percent_of_the_mean_size": 3.6, "mean_absolute_difference_in_changes_between_members_as_percent_of_their_mean_size": 6.1}, "rev-vdW-DF2 against r²SCAN+rVV10": {"on_each_member's_sign": {"agree": 5, "disagree": 0}, "on_each_pair's_order": {"agree": 10, "disagree": 0}, "mean_difference": -0.066, "mean_absolute_difference_as_percent_of_the_mean_size": 7.7, "mean_absolute_difference_in_changes_between_members_as_percent_of_their_mean_size": 21.3}, "ωB97M-V against r²SCAN+rVV10": {"on_each_member's_sign": {"agree": 5, "disagree": 0}, "on_each_pair's_order": {"agree": 10, "disagree": 0}, "mean_difference": 0.176, "mean_absolute_difference_as_percent_of_the_mean_size": 12.3, "mean_absolute_difference_in_changes_between_members_as_percent_of_their_mean_size": 16.8}, "RPBE against r²SCAN+rVV10": {"on_each_member's_sign": {"agree": 5, "disagree": 0}, "on_each_pair's_order": {"agree": 9, "disagree": 0, "too_close_to_tell": 1}, "mean_difference": -0.136, "mean_absolute_difference_as_percent_of_the_mean_size": 11.2, "mean_absolute_difference_in_changes_between_members_as_percent_of_their_mean_size": 20.6}}}, {"quantity": "the largest rise on the whole way from the reactants to the products, any desorption included, in eV", "methods_and_checks": ["Plane-wave PAW DFT on slabs in the DFT code, with no zero-point terms. A learned potential proposed the structures, r²SCAN+rVV10 converged them, and any other method is a single point on those. This sort of step hasn't been checked against measurements. Where 17 of our saddles' energies from the gas were set against experiments, mostly for small molecules on silicon and metals, r²SCAN+rVV10 was off by 0.38 eV on average (70% of their mean size), and too low in 16. On the same structures the error was 0.30 eV (55%) in rev-vdW-DF2, 0.28 eV (51%) in RPBE. RPBE has no dispersion term, so can put a state that dispersion binds, as it does a large adsorbed molecule, far too high. The methods' agreement is therefore also counted without it."], "members": [{"member": "AlCH₃(g) + H* → AlH(CH₃)*", "note": "Its own record lists a doubt.", "r²SCAN+rVV10": 1.6, "HSE06-D3(BJ)": 1.63, "rev-vdW-DF2": 1.43, "RPBE": 1.36, "ωB97M-V": 1.8}, {"member": "GaCH₃(g) + H* → GaH(CH₃)*", "note": "Its own record lists a doubt.", "r²SCAN+rVV10": 1.51, "HSE06-D3(BJ)": 1.55, "rev-vdW-DF2": 1.39, "RPBE": 1.36, "ωB97M-V": 1.69}, {"member": "GaCl(g) + H* → GaHCl*", "r²SCAN+rVV10": 1.88, "HSE06-D3(BJ)": 2.0, "rev-vdW-DF2": 1.94, "RPBE": 1.69, "ωB97M-V": 2.16}, {"member": "GaH(g) + H* → GaH₂*", "note": "Its value was withheld."}, {"member": "InCH₃(g) + H* → InH(CH₃)*", "note": "Its own record lists a doubt.", "r²SCAN+rVV10": 1.71, "HSE06-D3(BJ)": 1.75, "rev-vdW-DF2": 1.56, "RPBE": 1.55, "ωB97M-V": 1.9}, {"member": "SiH₂(g) + H* → SiH₃*", "note": "Its own record lists a doubt.", "r²SCAN+rVV10": 0.43, "HSE06-D3(BJ)": 0.46, "rev-vdW-DF2": 0.48, "RPBE": 0.49, "ωB97M-V": 0.46}], "agreement": {"margin": 0.03, "all methods but RPBE": {"on_each_member's_sign": {"agree": 5, "disagree": 0}, "on_each_pair's_order": {"agree": 10, "disagree": 0}}, "all methods": {"on_each_member's_sign": {"agree": 5, "disagree": 0}, "on_each_pair's_order": {"agree": 9, "disagree": 0, "too_close_to_tell": 1}}, "HSE06-D3(BJ) against r²SCAN+rVV10": {"on_each_member's_sign": {"agree": 5, "disagree": 0}, "on_each_pair's_order": {"agree": 10, "disagree": 0}, "mean_difference": 0.052, "mean_absolute_difference_as_percent_of_the_mean_size": 3.6, "mean_absolute_difference_in_changes_between_members_as_percent_of_their_mean_size": 6.1}, "rev-vdW-DF2 against r²SCAN+rVV10": {"on_each_member's_sign": {"agree": 5, "disagree": 0}, "on_each_pair's_order": {"agree": 10, "disagree": 0}, "mean_difference": -0.066, "mean_absolute_difference_as_percent_of_the_mean_size": 7.7, "mean_absolute_difference_in_changes_between_members_as_percent_of_their_mean_size": 21.3}, "ωB97M-V against r²SCAN+rVV10": {"on_each_member's_sign": {"agree": 5, "disagree": 0}, "on_each_pair's_order": {"agree": 10, "disagree": 0}, "mean_difference": 0.176, "mean_absolute_difference_as_percent_of_the_mean_size": 12.3, "mean_absolute_difference_in_changes_between_members_as_percent_of_their_mean_size": 16.8}, "RPBE against r²SCAN+rVV10": {"on_each_member's_sign": {"agree": 5, "disagree": 0}, "on_each_pair's_order": {"agree": 9, "disagree": 0, "too_close_to_tell": 1}, "mean_difference": -0.136, "mean_absolute_difference_as_percent_of_the_mean_size": 11.2, "mean_absolute_difference_in_changes_between_members_as_percent_of_their_mean_size": 20.6}}}, {"quantity": "the saddle's energy from the gas, in eV", "methods_and_checks": ["Plane-wave PAW DFT on slabs in the DFT code, with no zero-point terms. A learned potential proposed the structures, r²SCAN+rVV10 converged them, and any other method is a single point on those. This sort of step hasn't been checked against measurements. Where 17 of our saddles' energies from the gas were set against experiments, mostly for small molecules on silicon and metals, r²SCAN+rVV10 was off by 0.38 eV on average (70% of their mean size), and too low in 16. On the same structures the error was 0.30 eV (55%) in rev-vdW-DF2, 0.28 eV (51%) in RPBE. RPBE has no dispersion term, so can put a state that dispersion binds, as it does a large adsorbed molecule, far too high. The methods' agreement is therefore also counted without it."], "members": [{"member": "AlCH₃(g) + H* → AlH(CH₃)*", "note": "Its own record lists a doubt.", "r²SCAN+rVV10": -1.41, "HSE06-D3(BJ)": -1.4, "rev-vdW-DF2": -1.2, "RPBE": -0.83, "ωB97M-V": -0.86}, {"member": "GaCH₃(g) + H* → GaH(CH₃)*", "note": "Its own record lists a doubt.", "r²SCAN+rVV10": -0.99, "HSE06-D3(BJ)": -0.96, "rev-vdW-DF2": -0.7, "RPBE": -0.2, "ωB97M-V": -0.5}, {"member": "GaCl(g) + H* → GaHCl*", "r²SCAN+rVV10": 0.03, "HSE06-D3(BJ)": 0.01, "rev-vdW-DF2": 0.34, "RPBE": 0.81, "ωB97M-V": 0.44}, {"member": "GaH(g) + H* → GaH₂*", "note": "Its value was withheld."}, {"member": "InCH₃(g) + H* → InH(CH₃)*", "note": "Its own record lists a doubt.", "r²SCAN+rVV10": -0.65, "HSE06-D3(BJ)": -0.67, "rev-vdW-DF2": -0.43, "RPBE": 0.16, "ωB97M-V": -0.31}, {"member": "SiH₂(g) + H* → SiH₃*", "note": "Its own record lists a doubt.", "r²SCAN+rVV10": -1.45, "HSE06-D3(BJ)": -1.52, "rev-vdW-DF2": -1.26, "RPBE": -0.75, "ωB97M-V": -1.15}], "agreement": {"margin": 0.03, "all methods but RPBE": {"on_each_member's_sign": {"agree": 4, "disagree": 0, "too_close_to_tell": 1}, "on_each_pair's_order": {"agree": 10, "disagree": 0}}, "all methods": {"on_each_member's_sign": {"agree": 3, "disagree": 1, "too_close_to_tell": 1}, "on_each_pair's_order": {"agree": 9, "disagree": 1}}, "HSE06-D3(BJ) against r²SCAN+rVV10": {"on_each_member's_sign": {"agree": 4, "disagree": 0, "too_close_to_tell": 1}, "on_each_pair's_order": {"agree": 10, "disagree": 0}, "mean_difference": -0.014, "mean_absolute_difference_as_percent_of_the_mean_size": 3.3, "mean_absolute_difference_in_changes_between_members_as_percent_of_their_mean_size": 6.2}, "rev-vdW-DF2 against r²SCAN+rVV10": {"on_each_member's_sign": {"agree": 4, "disagree": 0, "too_close_to_tell": 1}, "on_each_pair's_order": {"agree": 10, "disagree": 0}, "mean_difference": 0.244, "mean_absolute_difference_as_percent_of_the_mean_size": 26.9, "mean_absolute_difference_in_changes_between_members_as_percent_of_their_mean_size": 8.6}, "ωB97M-V against r²SCAN+rVV10": {"on_each_member's_sign": {"agree": 4, "disagree": 0, "too_close_to_tell": 1}, "on_each_pair's_order": {"agree": 10, "disagree": 0}, "mean_difference": 0.418, "mean_absolute_difference_as_percent_of_the_mean_size": 46.1, "mean_absolute_difference_in_changes_between_members_as_percent_of_their_mean_size": 17.5}, "RPBE against r²SCAN+rVV10": {"on_each_member's_sign": {"agree": 3, "disagree": 1, "too_close_to_tell": 1}, "on_each_pair's_order": {"agree": 9, "disagree": 1}, "mean_difference": 0.732, "mean_absolute_difference_as_percent_of_the_mean_size": 80.8, "mean_absolute_difference_in_changes_between_members_as_percent_of_their_mean_size": 14.8}}}, {"quantity": "the adsorption energy, in eV", "methods_and_checks": ["Plane-wave PAW DFT on slabs in the DFT code, with no zero-point terms. A learned potential proposed the structures, r²SCAN+rVV10 converged them, and any other method is a single point on those. This sort of step hasn't been checked against measurements. Where 17 of our saddles' energies from the gas were set against experiments, mostly for small molecules on silicon and metals, r²SCAN+rVV10 was off by 0.38 eV on average (70% of their mean size), and too low in 16. On the same structures the error was 0.30 eV (55%) in rev-vdW-DF2, 0.28 eV (51%) in RPBE. RPBE has no dispersion term, so can put a state that dispersion binds, as it does a large adsorbed molecule, far too high. The methods' agreement is therefore also counted without it."], "members": [{"member": "AlCH₃(g) + H* → AlH(CH₃)*", "note": "Its own record lists a doubt.", "r²SCAN+rVV10": -3.02, "HSE06-D3(BJ)": -3.03, "rev-vdW-DF2": -2.63, "RPBE": -2.19, "ωB97M-V": -2.66}, {"member": "GaCH₃(g) + H* → GaH(CH₃)*", "note": "Its own record lists a doubt.", "r²SCAN+rVV10": -2.5, "HSE06-D3(BJ)": -2.51, "rev-vdW-DF2": -2.09, "RPBE": -1.56, "ωB97M-V": -2.19}, {"member": "GaCl(g) + H* → GaHCl*", "r²SCAN+rVV10": -1.84, "HSE06-D3(BJ)": -1.99, "rev-vdW-DF2": -1.6, "RPBE": -0.88, "ωB97M-V": -1.72}, {"member": "GaH(g) + H* → GaH₂*", "r²SCAN+rVV10": -2.6, "HSE06-D3(BJ)": -2.69, "rev-vdW-DF2": -2.4, "RPBE": -1.9, "ωB97M-V": -2.32}, {"member": "InCH₃(g) + H* → InH(CH₃)*", "note": "Its own record lists a doubt.", "r²SCAN+rVV10": -2.35, "HSE06-D3(BJ)": -2.42, "rev-vdW-DF2": -1.98, "RPBE": -1.39, "ωB97M-V": -2.21}, {"member": "SiH₂(g) + H* → SiH₃*", "note": "Its own record lists a doubt.", "r²SCAN+rVV10": -1.88, "HSE06-D3(BJ)": -1.98, "rev-vdW-DF2": -1.74, "RPBE": -1.23, "ωB97M-V": -1.61}], "agreement": {"margin": 0.03, "all methods but RPBE": {"on_each_member's_sign": {"agree": 6, "disagree": 0}, "on_each_pair's_order": {"agree": 13, "disagree": 1, "too_close_to_tell": 1}}, "all methods": {"on_each_member's_sign": {"agree": 6, "disagree": 0}, "on_each_pair's_order": {"agree": 13, "disagree": 1, "too_close_to_tell": 1}}, "HSE06-D3(BJ) against r²SCAN+rVV10": {"on_each_member's_sign": {"agree": 6, "disagree": 0}, "on_each_pair's_order": {"agree": 14, "disagree": 0, "too_close_to_tell": 1}, "mean_difference": -0.0717, "mean_absolute_difference_as_percent_of_the_mean_size": 3.0, "mean_absolute_difference_in_changes_between_members_as_percent_of_their_mean_size": 12.1}, "rev-vdW-DF2 against r²SCAN+rVV10": {"on_each_member's_sign": {"agree": 6, "disagree": 0}, "on_each_pair's_order": {"agree": 15, "disagree": 0}, "mean_difference": 0.292, "mean_absolute_difference_as_percent_of_the_mean_size": 12.3, "mean_absolute_difference_in_changes_between_members_as_percent_of_their_mean_size": 25.0}, "ωB97M-V against r²SCAN+rVV10": {"on_each_member's_sign": {"agree": 6, "disagree": 0}, "on_each_pair's_order": {"agree": 13, "disagree": 1, "too_close_to_tell": 1}, "mean_difference": 0.247, "mean_absolute_difference_as_percent_of_the_mean_size": 10.4, "mean_absolute_difference_in_changes_between_members_as_percent_of_their_mean_size": 21.0}, "RPBE against r²SCAN+rVV10": {"on_each_member's_sign": {"agree": 6, "disagree": 0}, "on_each_pair's_order": {"agree": 15, "disagree": 0}, "mean_difference": 0.84, "mean_absolute_difference_as_percent_of_the_mean_size": 35.5, "mean_absolute_difference_in_changes_between_members_as_percent_of_their_mean_size": 29.7}}}, {"quantity": "the reaction energy, in eV", "methods_and_checks": ["Plane-wave PAW DFT on slabs in the DFT code, with no zero-point terms. A learned potential proposed the structures, r²SCAN+rVV10 converged them, and any other method is a single point on those. This sort of step hasn't been checked against measurements. Where 17 of our saddles' energies from the gas were set against experiments, mostly for small molecules on silicon and metals, r²SCAN+rVV10 was off by 0.38 eV on average (70% of their mean size), and too low in 16. On the same structures the error was 0.30 eV (55%) in rev-vdW-DF2, 0.28 eV (51%) in RPBE. RPBE has no dispersion term, so can put a state that dispersion binds, as it does a large adsorbed molecule, far too high. The methods' agreement is therefore also counted without it."], "members": [{"member": "AlCH₃(g) + H* → AlH(CH₃)*", "note": "Its own record lists a doubt.", "r²SCAN+rVV10": -2.52, "HSE06-D3(BJ)": -2.54, "rev-vdW-DF2": -2.11, "RPBE": -1.42, "ωB97M-V": -2.23}, {"member": "GaCH₃(g) + H* → GaH(CH₃)*", "note": "Other bonds changed too, so its value isn't this step's."}, {"member": "GaCl(g) + H* → GaHCl*", "r²SCAN+rVV10": -1.86, "HSE06-D3(BJ)": -1.91, "rev-vdW-DF2": -1.38, "RPBE": -0.68, "ωB97M-V": -1.63}, {"member": "GaH(g) + H* → GaH₂*", "r²SCAN+rVV10": -2.52, "HSE06-D3(BJ)": -2.5, "rev-vdW-DF2": -2.09, "RPBE": -1.63, "ωB97M-V": -2.16}, {"member": "InCH₃(g) + H* → InH(CH₃)*", "note": "Its own record says why its value may be off, so it's left out here."}, {"member": "SiH₂(g) + H* → SiH₃*", "note": "Its own record lists a doubt.", "r²SCAN+rVV10": -2.98, "HSE06-D3(BJ)": -3.05, "rev-vdW-DF2": -2.72, "RPBE": -2.26, "ωB97M-V": -2.72}], "agreement": {"margin": 0.03, "all methods but RPBE": {"on_each_member's_sign": {"agree": 4, "disagree": 0}, "on_each_pair's_order": {"agree": 5, "disagree": 0, "too_close_to_tell": 1}}, "all methods": {"on_each_member's_sign": {"agree": 4, "disagree": 0}, "on_each_pair's_order": {"agree": 5, "disagree": 1}}, "HSE06-D3(BJ) against r²SCAN+rVV10": {"on_each_member's_sign": {"agree": 4, "disagree": 0}, "on_each_pair's_order": {"agree": 5, "disagree": 0, "too_close_to_tell": 1}, "mean_difference": -0.03, "mean_absolute_difference_as_percent_of_the_mean_size": 1.6, "mean_absolute_difference_in_changes_between_members_as_percent_of_their_mean_size": 8.9}, "rev-vdW-DF2 against r²SCAN+rVV10": {"on_each_member's_sign": {"agree": 4, "disagree": 0}, "on_each_pair's_order": {"agree": 5, "disagree": 0, "too_close_to_tell": 1}, "mean_difference": 0.395, "mean_absolute_difference_as_percent_of_the_mean_size": 16.0, "mean_absolute_difference_in_changes_between_members_as_percent_of_their_mean_size": 20.2}, "ωB97M-V against r²SCAN+rVV10": {"on_each_member's_sign": {"agree": 4, "disagree": 0}, "on_each_pair's_order": {"agree": 5, "disagree": 0, "too_close_to_tell": 1}, "mean_difference": 0.285, "mean_absolute_difference_as_percent_of_the_mean_size": 11.5, "mean_absolute_difference_in_changes_between_members_as_percent_of_their_mean_size": 12.5}, "RPBE against r²SCAN+rVV10": {"on_each_member's_sign": {"agree": 4, "disagree": 0}, "on_each_pair's_order": {"agree": 5, "disagree": 0, "too_close_to_tell": 1}, "mean_difference": 0.973, "mean_absolute_difference_as_percent_of_the_mean_size": 39.4, "mean_absolute_difference_in_changes_between_members_as_percent_of_their_mean_size": 47.3}}}]}